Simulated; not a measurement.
{"fragment": "Al(CH3)2Cl2", "formula": "AlC2H6Cl2", "face": "RuAl(100)", "about": "Part of a network of reactions for the thermal atomic layer deposition of RuAl on itself. The slab was cut from the crystal at rev-vdW-DF2's lattice (a = 2.993 Å), and is 8.8 Å thick, with its lowest 57% of atoms held and Al outermost. In rev-vdW-DF2 it had the lowest surface energy of 8 endings of 5 low-index faces that aren't polar, each in its smallest cell, at chemical potentials midway between those of the film's equilibria with its two neighbouring solids. In rev-vdW-DF2's tests of this slab with Cl, CO and an adatom, a finer k-mesh than the energies' moved an energy of adsorption by up to 0.02 eV (0.9%), a wider cell (where the site was the same) by 0.02 eV (0.9%), and more held layers by 0.02 eV (1.2%), where the percentages are of those energies' mean size.", "method": "Plane-wave PAW DFT. rev-vdW-DF2 made the structures and vibrations, from starts that learned potentials proposed, and r²SCAN+rVV10, optB88-vdW and RPBE are single points on those structures. optB88-vdW is close kin to rev-vdW-DF2, so their agreement shows little, and RPBE has no dispersion, so it binds large fragments too weakly. A star marks what is adsorbed. Each fragment is alone in its cell on a clean face, where a film that grows is crowded and rough. Energies are electronic, with no zero-point energy unless they say so. The slab is Al48Ru36, with its lowest 48 atoms held, in a cell of 1.07 nm² by 27.5 Å, with a dipole correction. Its k-mesh is 2×2 shifted for structures and 3×3 for energies, which are extrapolated from a Gaussian smearing of 0.2 eV. Each energy had a search for lower electronic states. rev-vdW-DF2's also tested for a magnet, and the other methods have spin only where it found one. Free molecules and solids were relaxed in rev-vdW-DF2 too, in cells and meshes of their own, and each method has one cutoff for them and the slab. Atoms count as bonded within 1.22 times the sum of their covalent radii plus 0.1 Å, and hollows of different stacking aren't told apart. Wavenumbers are with the slab held still, so by the reduced mass the stretch of a bond to one of its atoms is too low, by up to about half where that atom is much the lighter.", "search": "The learned potential PET-MAD relaxed 112 starts, which were made by docking it at random sites. It then tried 96 changes to the lowest. Another learned potential relaxed 144 more starts. DFT relaxed 2 of the proposed structures.", "known_errors": ["Against 9 binding energies of H, O and small molecules on Ru, Rh and Ir, derived from measurements, the mean absolute error was 0.33 eV (29% of the mean size) in rev-vdW-DF2, 0.49 (43%) in r²SCAN+rVV10, 0.33 (29%) in optB88-vdW and 0.29 (25%) in RPBE. In rev-vdW-DF2, all of them were too strong. RPBE's error is mostly that of NH₃ and two alkanes, which it binds too weakly or not at all. In rev-vdW-DF2, 7 differences between them of over 0.2 eV (0.61 on average) were 25% off, and 100% had the right sign. So rev-vdW-DF2 missed our pass mark (0.2 eV and 25%, with differences under 50% off and 85% right in sign). Trends between faces are barely tested. No measured case had a halogen, a precursor or a large ligand, or was on Mo or a compound.", "In all 26 whole reactions that were checked against tabulated enthalpies (of metal halides, carbonyls and RuO₄), all four methods put the way from the gaseous precursor to the film too far uphill, by a mean 1.6 to 1.9 eV a molecule (47% to 57% of the mean size). Their spread doesn't show this error, and how it's shared among the steps is unknown.", "A random 75 early fragments were searched again, about three times as hard and from another seed. In rev-vdW-DF2 that found a state over 0.1 eV lower (3% of a mean formation energy) in 6 of them, by at most 0.8 eV. The larger ones among them had had about 50 to 65 starts on PET-MAD, where later ones have 112."], "first_starts_that_became_something_else_on_PET-MAD": {"Al(CH3)2Cl* + Cl*": 14}, "formation_energy_eV": {"reaction": "Al(solid) + 2 CH4(g) + 2 HCl(g) → Al(CH3)2Cl2* + 2 H2(g)", "rev-vdW-DF2": -3.44, "r²SCAN+rVV10": -3.64, "optB88-vdW": -3.71, "RPBE": -1.95, "range": "1.76 eV, 55% of their mean size (0.27 eV without RPBE)", "signs": "agree"}, "in_rev-vdW-DF2": {"bonded": "Al to 4 Al and 1 Ru; C to 1 Al (×2); Cl to 1 Al (×2)", "bonds_to_the_slab_Å": {"Al1–Al(s)": [2.6, 2.61, 2.86, 2.86], "Al1–Ru(s)": [2.62], "C2–Al(s)": [2.28], "C6–Al(s)": [2.27], "Cl10–Al(s)": [2.35], "Cl11–Al(s)": [2.34]}, "own_bonds_Å": {"Al1–C2": 2.14, "Al1–C6": 2.15, "Al1–Cl10": 2.46, "Al1–Cl11": 2.47}, "bader_charge_e": -1.24, "bader_charges_e": {"Al1": 2.14, "C2": -0.83, "C6": -0.83, "Cl10": -0.87, "Cl11": -0.87}, "work_function_eV": {"clean": 3.36, "with_it": 3.74}, "d_band_centre_of_the_bonded_atoms_when_clean_eV": -1.24, "largest_move_of_a_slab_atom_Å": 0.35, "poses_and_their_eV_above_it_on_the_structures_mesh": [["Al to 4 Al and 1 Ru; C to 1 Al (×2); Cl to 1 Al (×2)", 0.0], ["Cl to 1 Al (×2)", 0.13]], "structure_Å": "Al1 0.00 0.00 1.70; C2 -1.96 -0.46 2.44; H3 -1.44 -0.45 3.42; H4 -2.73 0.32 2.51; H5 -2.44 -1.45 2.44; C6 -0.34 2.00 2.43; H7 -1.36 2.40 2.51; H8 0.39 2.83 2.43; H9 -0.14 1.51 3.40; Cl10 2.29 0.40 2.49; Cl11 0.52 -2.28 2.48; Ru(s) 0.18 -0.12 -0.91; Al(s) -2.02 -0.57 0.16; Al(s) 0.62 -2.32 0.14; Al(s) 2.38 0.32 0.14; Al(s) -0.26 2.08 0.16"}, "run_times": ["a search for a fragment's poses with the learned potential PET-MAD (95 atoms): 532 s on 16 vCPUs (AMD EPYC).", "relaxations with a learned potential, and not DFT (95 atoms): 21 s on one shared H100.", "rev-vdW-DF2 relaxation of a slab, 3 runs (84 to 95 atoms): 28 to 227 s each on 16 vCPUs (AMD EPYC).", "rev-vdW-DF2 single point on a slab, with a search for lower electronic states, 3 runs (84 to 95 atoms): 16 to 310 s each on 16 vCPUs (AMD EPYC).", "r²SCAN+rVV10 single point on a slab, with a search for lower electronic states, 2 runs (84 to 95 atoms): 105 to 161 s each on 16 vCPUs (AMD EPYC).", "optB88-vdW single point on a slab, with a search for lower electronic states, 2 runs (84 to 95 atoms): 30 to 74 s each on 16 vCPUs (AMD EPYC).", "RPBE single point on a slab, with a search for lower electronic states, 2 runs (84 to 95 atoms): 25 to 39 s each on 16 vCPUs (AMD EPYC).", "rev-vdW-DF2 force constants of an adsorbate by finite differences in the DFT code, 2 runs (95 atoms): 540 to 611 s each on 16 vCPUs (AMD EPYC)."]}